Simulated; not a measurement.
{"formula": "MgPt3O6", "space_group": "Cmmm", "property": "point defect", "of": {"defect": "O vacancy", "site": ["O", "8p", 0.2129, 0.3727, 0]}, "method": {"name": "DD-RSH-CAM supercell at one k-point, with the atoms held where r²SCAN left them after a search in PBEsol, and corrected for its size", "program": "VASP 6.6.1, with our DFT code for the band gap and the permittivities, and pydefect 0.10.1 for the correction", "known_error": "Seven anion vacancies' levels were 0.2 eV from measured ones on average."}, "caution": "Some of these results are doubtful; see the notes after them.", "structure": {"cell": {"a": 7.094, "b": 9.909, "c": 3.187}, "sites": [["Mg", "2a", 0, 0, 0], ["Pt", "2b", 0.5, 0, 0], ["Pt", "4f", 0.25, 0.25, 0.5], ["O", "4j", 0, 0.1482, 0.5], ["O", "8p", 0.2129, 0.3727, 0]], "relaxed_in": "r²SCAN", "starting_structure": "a calculated one from the Materials Project"}, "values": {"host_band_gap_eV": 1.48, "stable_charges": [0, -1], "further_charges_may_be_stable": true, "transition_levels": [{"charges": "0/-1", "above_valence_band_eV": 0.35, "below_conduction_band_eV": 1.13}]}, "ground_state": {"method": "r²SCAN", "program": "our DFT code", "energy_above_hull_meV_per_atom": 0, "magnetic_order": "none"}, "notes_on_the_results": {"notes": ["Charges from +2 to −4 were calculated, in a supercell of 80 atoms whose images lie 9.5 Å apart. There, at one k-point, VASP relaxed 20 defect structures with PBEsol, and then, with r²SCAN, the best at each charge that the defect held. A relaxation stops, often at its first step in the second functional, once it is predicted to gain under 4 meV more in the first or 8 meV in the second, and that gain is counted. One that runs out of steps may have up to 50 meV left. The size correction (after Kumagai and Oba) uses a static permittivity of 12.2 to 18.6 by axis. Of two sites it is on the one that is lowest at a charge of 0, by 0.84 eV in PBEsol. Its other charges were started only there, and on another site its levels may differ.", "VASP then ran DD-RSH-CAM on four of the defect's structures and on the perfect cell, with the atoms held. Those are the states that were stable in r²SCAN or might become so, and the hybrid hasn't tested any other charge. The valence-band top is the perfect cell's highest level, moved by r²SCAN's step from its k-point to the true top, and the gap of 1.5 eV is DD-RSH-CAM's by our DFT code. These values leave out spin–orbit coupling, which narrows the ground state's gap by 0.04 eV. DD-RSH-CAM's share of exact exchange falls from 100% at short range to 10% at long range, which is the inverse of the crystal's electronic permittivity, and is half way between at 0.3 Å. Where a band edge is made of d levels whose shell isn't full, DD-RSH-CAM's gap can be far too wide: by 1 to 3 eV in the monoxides from MnO to NiO (Liu et al., 2020, J. Phys.: Condens. Matter 32, 015502). In our tests it is 0.7 eV too wide in TiO₂, whose shell is empty, and in LiCoO₂, whose cobalt has no moment, it is 6.5 eV where HSE06 gives 4.2.", "A charge of −3 isn't counted, since its last carriers may belong to the host, and stay near the defect only in so small a cell. But it may be a real state of the defect.", "At a charge of −2 it was run only without spin, between two states that have spin. So a lower state there may have been missed, and the level that skips it isn't settled.", "As the Fermi level rises through the gap, the defect's charge seems to go from 0 to −1, then −3. (0/−1) lies 0.35 eV above the valence-band top and 1.13 eV below the conduction-band bottom. (−1/−3) isn't settled, and came out 1.37 eV above the valence-band top and 0.11 eV below the conduction-band bottom. It takes more than one electron at once, but there the charge −2 lies 0.00 eV higher, so near that a negative U isn't shown. No positive state was found to be stable in the gap.", "Counting from the valence-band top, the study from r²SCAN's energies, in HSE06's gap of 1.3 eV, has (0/−1) at 0.54 eV. That puts (0/−1) 0.79 eV below HSE06's conduction-band bottom.", "At a charge of 0, its 3 nearest Pt (at first 1.97 to 2.02 Å away) move by 0.1 to 0.4 Å inwards, and its nearest Mg (at first 2.40 Å away) moves about 0.15 Å outwards. At a charge of −1, with one unpaired electron and 57% of the atoms' spin on two Pt, its 3 nearest Pt (at first 1.97 to 2.02 Å away) move about 0.2 Å inwards, and its nearest Mg (at first 2.40 Å away) moves about 0.15 Å outwards. At a charge of −3, with one unpaired electron and 42% of the atoms' spin on one Pt, its 3 nearest Pt (at first 1.97 to 2.02 Å away) move about 0.2 Å inwards, and its nearest Mg (at first 2.40 Å away) moves about 0.15 Å outwards.", "At a charge of −2, DD-RSH-CAM leaves a force of 1.1 eV/Å, net of any in the perfect cell, on an atom of a localised state that misses being stable by 0.00 eV, so that state might gain up to some tenths of an eV by relaxing.", "So near the conduction-band bottom, and at so high a charge, (−1/−3) may not lie in the gap at all, given the error of the correction for the cell's size.", "The remaining notes are on the crystal's structure and ground state.", "In our tests on compounds of Rh, Ir, Pd, Pt or Au with oxygen or a halogen, so narrow a gap in r²SCAN was typically 45 to 65% narrower than HSE06's, which may itself be too wide."]}, "run_times": {"this_property": ["Our DFT code, r²SCAN DFPT permittivity and Born charges with their ground state (10 atoms, 336 k-points, 1,344-point k-mesh for the field's response in a reduced basis): 6.0 min on 16 vCPUs (AMD EPYC).", "Our DFT code, RPA@r²SCAN dielectric matrix at one q-point with its ground state (10 atoms, 9 k-points, 1,006 empty bands, 150 eV screening cutoff): 6 s on 16 vCPUs (AMD EPYC).", "Our DFT code, DD-RSH-CAM single point (10 atoms, 150 k-points): 43 s on 16 vCPUs (Intel Xeon).", "Our DFT code, DD-RSH-CAM's screened stand-in single point with band energies (10 atoms, 150 k-points, bands at 5 k-points): 79 s on 16 vCPUs (Intel Xeon).", "Our DFT code, r²SCAN single point (10 atoms, 105 k-points): 5 s on 4 vCPUs (Intel Xeon).", "Our DFT code, HSE06 single point with band energies (10 atoms, 150 k-points, bands at 5 k-points): 49 s on 16 vCPUs (Intel Xeon).", "Our DFT code, r²SCAN single point with band energies (10 atoms, 150 k-points, bands at 4 k-points): 10 s on 4 vCPUs (Intel Xeon).", "Our DFT code, r²SCAN DFPT Γ-point phonons, permittivity and Born charges with their ground state (10 atoms, 336 k-points, 1,344-point k-mesh for the field's response in a reduced basis): 13 min on 16 vCPUs (Intel Xeon).", "pydefect, finite-size charge corrections, 22 runs: 2 to 4 s each on 4 vCPUs (AMD EPYC), summing to 59 s.", "Its runs, timed or not, include those on the perfect crystal, and the semilocal search for the defect's structures."]}}